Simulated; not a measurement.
{"formula": "Cs2Li2TiTe4", "space_group": "C222", "property": "effective masses", "method": {"name": "r²SCAN+rVV10 without spin–orbit coupling or phonons, as the bare bands' conductivity masses, averaged over each edge's carriers at 300 K", "program": "The DFT code and BoltzTraP2 26.3.1", "known_error": "In our tests against HSE06 with spin–orbit coupling, r²SCAN's mean masses were 8% off for the electrons of 12 semiconductors and 13% off for the holes of nine, which were mostly too light."}, "notes": ["A carrier's mass is the harmonic mean over directions.", "The distance to the next band is the least at one k-point, among the states within 0.1 eV of the edge.", "Spin–orbit coupling on its heavy atoms can change the masses markedly.", "Coordinates of k are in the reciprocal axes of the conventional cell.", "The remaining notes are on the crystal's structure and ground state.", "The gap in r²SCAN+rVV10 is typically 20 to 30% too narrow, by our tests."], "caution": "Some of these results are doubtful; see the notes after them.", "values": {"electron_mass_mₑ": 2.0, "electron_masses_by_direction_mₑ": {"along a": 1.2, "along c": 1.8, "along b": 6.3}, "electron_density_of_states_mass_mₑ": 2.5, "effective_density_of_conduction_states_at_300_K_per_cm3": 9.8e+19, "conduction_bottom_at": "Γ", "distance_to_the_next_conduction_band_eV": 0.02, "hole_mass_mₑ": 0.75, "hole_masses_by_direction_mₑ": {"along b": 0.63, "along c": 0.72, "along a": 1.0}, "hole_density_of_states_mass_mₑ": 0.73, "effective_density_of_valence_states_at_300_K_per_cm3": 1.6e+19, "valence_top_at": "zone-boundary point k = (0, 0, 0.5)", "distance_to_the_next_valence_band_eV": 0.73}, "structure": {"cell": {"a": 6.633, "b": 14.724, "c": 6.613}, "sites": [["Cs", "4k", 0.25, 0.25, 0.2655], ["Li", "2a", 0, 0, 0], ["Li", "2c", 0.5, 0, 0.5], ["Ti", "2b", 0, 0.5, 0], ["Te", "8l", 0.2311, 0.4, 0.7706]], "relaxed_in": "r²SCAN+rVV10", "starting_structure": "a calculated one, made by putting other elements into a structure from the Materials Project or the Crystallography Open Database and relaxing it with the learned potential PET-OMat"}, "ground_state": {"method": "r²SCAN+rVV10", "program": "dft", "energy_above_hull_meV_per_atom": 0, "magnetic_order": "none"}, "notes_on_the_results": {"notes": ["HSE06 puts the conduction bottom at zone-boundary point k = (0, 1, 0), so the electrons' masses may differ from these."]}, "run_times": {"this_property": ["r²SCAN+rVV10 single point with band energies (9 atoms, 36 k-points, bands at 42 k-points): 30 s on 4 vCPUs (Intel Xeon).", "r²SCAN+rVV10 single point with band energies, 4 runs (9 atoms, 36 k-points): from 10 s (bands at 233 k-points) to 45 s (bands at 320 k-points) on 16 vCPUs, summing to 1.9 min.", "BoltzTraP2, band interpolation and Boltzmann transport (9 atoms, 5 bands, 490 irreducible k-points): 4 s on 4 vCPUs (AMD EPYC).", "Together these used 32 vCPU-minutes."]}}